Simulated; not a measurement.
{"formula": "GaV2O6", "space_group": "P4_2nm", "property": "band gap", "method": {"name": "HSE06, without phonons or spin–orbit coupling", "program": "dft", "known_error": "In our tests on seven magnetic oxides of Ti or V, HSE06's gap was 0.9 to 2.2 eV wider than the measured one."}, "notes": ["Whether the gap is direct is judged in the zone of the magnetic cell, which is twice as large as the crystal's primitive cell and folds its bands.", "HSE06 can hold up moments and open a false gap in a compound that is really a metal, as many with one d electron or a mixed valence are.", "The remaining notes are on the crystal's structure and ground state.", "r²SCAN+U can choose the wrong magnetic order, or give one to a crystal that really has none.", "A U can give moments to a compound with one d electron that really has none, as it does the metal SrVO₃, and VO₂, whose ions really pair.", "With a U, an order of the d orbitals can distort a crystal far more than it really does."], "caution": "The crystal's structure or ground state is in some doubt; see the notes after the results.", "values": {"band_gap_eV": 2.36, "gap_type": "indirect", "least_direct_gap_eV": 2.44, "sizes_of_the_largest_moments_within_atomic_spheres_μB": {"V": 0.79}}, "structure": {"cell": {"a": 4.475, "c": 8.791}, "sites": [["Ga", "2a", 0, 0, 0], ["V", "2a", 0, 0, 0.3309], ["V", "2a", 0, 0, 0.6581], ["O", "4c", 0.1935, 0.1935, 0.5122], ["O", "4c", 0.2034, 0.2034, 0.8328], ["O", "4c", 0.2041, 0.2041, 0.1724]], "relaxed_in": "r²SCAN+U (U = 1 eV on V)", "starting_structure": "a calculated one from the Alexandria database"}, "ground_state": {"method": "r²SCAN+U", "program": "dft", "energy_above_hull_meV_per_atom": 60, "band_gap_eV": 1.1, "magnetic_order": "antiferromagnetic", "kind_of_order_is_decided_in_this_method": false}, "notes_on_the_results": {"notes": ["The remaining notes are on the crystal's structure and ground state.", "The crystal's relaxation began in space group P4_2/mnm with 18 atoms in the primitive cell, and didn't keep that symmetry.", "The magnetic order is undecided, since the lowest states are too close to rank with confidence.", "The gap depends on the order: in r²SCAN+U and on the same k-points, another state, with a net moment of 1.0 μB per formula unit, has a gap that is 0.38 eV narrower."]}, "run_times": {"this_property": ["HSE06 single point with band energies (36 atoms, 32 k-points, bands at 5 k-points, spin-polarised): 1.8 min on 16 vCPUs (AMD EPYC)."]}}